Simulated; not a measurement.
{"formula": "La5NiZn4", "space_group": "P4/mmm", "property": "electric field gradients and quadrupole couplings", "method": {"name": "r²SCAN", "program": "our DFT code", "known_error": "In our tests on 74 crystals, 83 quadrupole couplings of various elements lay typically 10% from the measured ones, and within 25% four times in five, though small ones can be far off."}, "notes": ["The gradients are for atoms at rest. Vzz is the tensor's principal value of largest size. A coupling is the size of eQVzz/h, for the isotope's tabulated quadrupole moment Q (Stone, IAEA, INDC(NDS)-0833, 2021). A site's number counts its element's sites in the structure's order.", "The gradient at Ni is less sure than the known error says. In our repeats of gradients over 0.3 × 10²¹ V/m² that passed our other checks, our DFT code's and VASP's sizes differed by over a quarter at 17 of 48 sites of Ni and 12 of 44 of Ir, against 4% of all others."], "caution": "Some of these results are doubtful; see the notes after them.", "values": {"sites": {"La1": {"Vzz_1e21_V_per_m2": -0.84, "asymmetry": 0.0, "Vzz_axis": "along c", "isotope": "139La", "quadrupole_coupling_size_MHz": 4.19, "highest_NQR_line_MHz": 0.898}, "La2": {"Vzz_1e21_V_per_m2": -1.48, "asymmetry": 0.0, "Vzz_axis": "along c", "isotope": "139La", "quadrupole_coupling_size_MHz": 7.35, "highest_NQR_line_MHz": 1.57}, "La3": {"Vzz_1e21_V_per_m2": 3.19, "asymmetry": 0.0, "Vzz_axis": "along c (towards a neighbouring La)", "isotope": "139La", "quadrupole_coupling_size_MHz": 15.9, "highest_NQR_line_MHz": 3.4}, "Ni": {"Vzz_1e21_V_per_m2": -0.67, "asymmetry": 0.0, "isotope": "61Ni", "quadrupole_coupling_size_MHz": 2.63, "highest_NQR_line_MHz": 1.32}, "Zn1": {"Vzz_1e21_V_per_m2": 0.16, "asymmetry": 0.0, "isotope": "67Zn", "quadrupole_coupling_size_MHz": 0.468, "highest_NQR_line_MHz": 0.141}, "Zn2": {"Vzz_1e21_V_per_m2": 0.17, "asymmetry": 0.0, "isotope": "67Zn", "quadrupole_coupling_size_MHz": 0.512, "highest_NQR_line_MHz": 0.154}}}, "structure": {"cell": {"a": 3.704, "c": 18.603}, "sites": [["La", "1a", 0, 0, 0], ["La", "2g", 0, 0, 0.2033], ["La", "2g", 0, 0, 0.411], ["Ni", "1d", 0.5, 0.5, 0.5], ["Zn", "2h", 0.5, 0.5, 0.1016], ["Zn", "2h", 0.5, 0.5, 0.3047]], "relaxed_in": "r²SCAN", "starting_structure": "a calculated one from the Alexandria database"}, "ground_state": {"method": "r²SCAN", "program": "our DFT code", "energy_above_hull_meV_per_atom": 24, "magnetic_order": "none"}, "repeats": [{"of": "a calculation of field gradients", "report": ["Electric field gradients at La, by VASP in r²SCAN, for the crystal at rest. Vzz is the tensor's principal value of largest size, in 10²¹ V/m², and η its asymmetry. C_Q is the size of eQVzz/h, for ¹³⁹La, which has spin 7/2 and Q = +206 mb. Every atom is held where it was in our DFT code's calculation of the field gradients.", "La1: Vzz = −0.85 along c and η = 0, so ¹³⁹La has C_Q = 4.24 MHz and its highest NQR line at 0.909 MHz. A coarser mesh of k-points changes it by 19%.", "La2: Vzz = −1.51 along c and η = 0, so ¹³⁹La has C_Q = 7.50 MHz and its highest NQR line at 1.61 MHz.", "La3: Vzz = +3.22 along c (towards a neighbouring La) and η = 0, so ¹³⁹La has C_Q = 16.0 MHz and its highest NQR line at 3.44 MHz.", "Of these sites La3 counts, since its gradient is the largest.", "Vzz at other sites: Ni −0.53, Zn1 +0.14, Zn2 +0.13.", "In our tests in r²SCAN, gradients of over 10²¹ V/m² differed between the two codes by 2.5% in the median, and by 14% or more at one site in ten.", "The number of sites follows from the structure, which the repeat holds, so it isn't checked."]}], "notes_on_the_results": {"notes": ["At La1, a coarser mesh of k-points changes the gradient by 7%.", "At Ni, Zn1 and Zn2, a coarser mesh of k-points may change the gradient by up to a quarter, or by 0.04 × 10²¹ V/m² where it is small."]}, "run_times": {"this_property": ["Our DFT code, r²SCAN single point with electric field gradients, 2 runs (10 atoms): 16 s (864 k-points) and 28 s (1,452 k-points) on 16 vCPUs (AMD EPYC)."]}}